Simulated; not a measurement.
{"material": "amorphous SiO₂/largely crystalline HfO₂ with an oxide layer of 75% Ac and 25% Ga", "family": "dipole layers between amorphous silica and largely crystalline hafnia", "design": {"dopant": "Ac", "codopant": "Ga", "share": 25}, "added_cations_1e14_per_cm2": {"Ac": 5.44, "Ga": 1.81}, "method": "Learned potentials made this structure. NEP89 quenched the two films, and PET-MAD relaxed them, and then, with every mass set to 25 u, melted the middle of the stack at 5000 K, held it at 3200 K for 4.5 ps, cooled it to 1400 K in 9 ps and then to 100 K, and relaxed it. r²SCAN at 500 eV (PAW, Γ point, dipole correction) then relaxed it for up to 12 steps, towards 0.12 eV/Å. Atoms tagged 0 stayed where the potentials put them, and those tagged 2 moved as one body. The undoped stacks' and crystalline oxides' values were calculated beforehand in the DFT code, with the same PAW files. A threshold shift is the vacuum step of a blank, which is the same stack with a layer of HfO₂, less this stack's.", "check_against_measurements": "This method missed its check: for six elements, differences between mean shifts were 0.32 V off, where 0.25 was allowed and predicting no change gives 0.44. That supports a large change's direction, and not its size. The other quantities are unchecked. No measured shift was compared for Ac. No measured shift was compared for Ga.", "limits": "There is no silicon channel, gate metal or fixed charge, and the layer was put at the interface by hand. The potentials have no explicit long-range electrostatics. PET-MAD's energies favour large dipoles more than r²SCAN's do, so it probably exaggerates differences between layers. The slab's free faces can set its gap. The melt's height is fixed by an assumed volume for each oxide, which the added thickness mostly repeats.", "note": "This is one small glass. Its step scatters from glass to glass by 0.6 to 1.2 V, depending on the layer, so only the mean of many is a prediction. A state's shares are as the DFT code divides it among the atoms, and another division would give other shares.", "zero_of_the_shifts": "The blank only adds HfO₂ to HfO₂, which should shift nothing, yet its vacuum step lies 0.26 ± 0.05 V from that of the stack with no layer, for an unknown cause. So the zero of these shifts is unsure by about that much, and those from the blank were mostly more negative than the measured ones.", "threshold_shift_of_all_cells_V": {"mean": -0.491, "standard_error": 0.072, "cells": 126, "mean_from_the_stack_with_no_layer": -0.238}, "r2SCAN": {"vacuum_step_hafnia_less_silica_eV": -1.348, "slab_gap_eV": 4.372, "highest_filled_state_shares": {"O": 0.95, "Si": 0.03, "Hf": 0.0, "Ac": 0.01, "Ga": 0.0}, "lowest_empty_state_shares": {"O": 0.53, "Si": 0.03, "Hf": 0.28, "Ac": 0.13, "Ga": 0.04}, "threshold_shift_V": -0.655, "largest_force_left_eV_per_angstrom": 0.109, "dopants": {"Ac": {"effective_coordination_number": 5.97, "oxygen_bond_angstrom": 2.535, "share_of_its_oxygens_on_Si": 0.48, "share_of_its_oxygens_on_Hf": 0.48}, "Ga": {"effective_coordination_number": 4.03, "oxygen_bond_angstrom": 1.868, "share_of_its_oxygens_on_Si": 0.38, "share_of_its_oxygens_on_Hf": 0.38}}, "Si_O_Si_bridges": 42, "oxygens_on_one_Si": 12, "O_O_bonds": 0}, "structure_from_the_learned_potentials": {"cell_angstrom": [10.5, 10.5, 30.0], "elements": "O O Si O Si Si Si O O O O Si O O O O O O O Si O Si O Si O Si Si O O Si O Si O O O O O Si O O Si O Si Si O O Si O O O O Si Si O O O Si O Si O O O O O O O O Si O Si Si O Hf O O Hf O Hf O O Hf O Hf O O O O O Hf Hf O O Hf O O O O Hf O O Hf O O O O O O O Hf Hf O O O O Hf O Hf O Hf Hf O O Hf Hf Hf O O Hf O O Hf O Hf O O O O Hf O Hf O O O O Ac O O Ac O Ac Ac Ga O O O O O Ga Ac O O O O Ac", "tags": "01110001101101101001010101101101101111000100010111111011000110001001110122111111122221211221121121211211112212212122222112221121222221112211212111111111111111111111", "positions_angstrom": [[1.367, 3.552, 9.175], [0.379, 5.09, 10.813], [6.787, 5.028, 9.741], [5.141, 2.721, 11.56], [2.68, 0.043, 7.38], [1.785, 3.06, 7.679], [7.221, 2.867, 6.064], [2.962, 8.652, 13.518], [9.104, 10.104, 11.143], [1.906, 1.447, 7.612], [7.414, 3.846, 10.714], [2.439, 8.47, 11.981], [5.672, 4.278, 8.767], [6.43, 2.047, 15.538], [6.681, 9.276, 11.661], [3.459, 10.0, 8.726], [5.271, 6.929, 14.373], [0.466, 3.497, 6.754], [2.461, 7.602, 8.706], [1.441, 2.471, 13.496], [6.526, 1.433, 5.662], [0.354, 6.388, 11.718], [8.234, 2.994, 7.416], [7.51, 10.206, 10.671], [9.153, 5.465, 6.686], [7.626, 2.687, 14.593], [8.196, 5.292, 16.097], [6.089, 9.77, 6.897], [3.104, 2.438, 13.253], [4.352, 5.644, 14.465], [8.081, 5.749, 9.004], [10.361, 9.149, 10.923], [0.859, 2.776, 11.962], [5.876, 3.805, 6.277], [10.175, 1.416, 19.112], [9.873, 7.585, 11.189], [6.179, 6.104, 10.76], [1.376, 3.808, 10.769], [10.291, 7.312, 7.999], [7.688, 7.738, 7.474], [4.943, 3.433, 7.587], [10.215, 4.016, 19.25], [8.811, 6.591, 7.807], [9.366, 3.856, 6.534], [3.839, 0.305, 6.232], [3.643, 8.574, 10.903], [5.399, 0.698, 6.629], [2.913, 4.124, 11.223], [8.447, 4.422, 17.43], [8.978, 1.935, 15.022], [1.855, 6.968, 11.834], [2.49, 7.719, 14.801], [10.053, 6.888, 14.471], [5.242, 8.067, 8.686], [10.336, 5.964, 13.181], [1.19, 3.662, 14.597], [3.756, 8.474, 9.258], [8.5, 3.417, 5.144], [6.584, 8.789, 8.064], [4.588, 4.644, 13.225], [0.849, 7.837, 14.927], [1.533, 9.385, 7.083], [3.312, 3.668, 7.377], [7.314, 9.8, 9.113], [7.176, 6.457, 16.316], [0.505, 9.265, 9.476], [5.182, 1.82, 7.819], [6.763, 2.608, 11.505], [9.66, 5.885, 15.656], [3.938, 3.474, 12.293], [1.046, 8.33, 8.262], [1.133, 9.456, 11.91], [8.432, 9.691, 23.321], [4.934, 0.626, 24.849], [6.595, 1.437, 19.098], [1.426, 0.128, 19.3], [4.308, 4.86, 15.893], [4.914, 5.502, 19.801], [1.437, 9.406, 21.08], [4.943, 9.44, 21.132], [10.218, 2.707, 20.765], [10.179, 5.559, 23.04], [1.427, 4.44, 23.325], [3.182, 0.303, 23.037], [3.18, 5.55, 23.031], [8.384, 6.88, 20.832], [10.182, 0.308, 23.029], [8.404, 4.169, 21.108], [1.444, 5.402, 19.34], [6.682, 7.026, 24.422], [1.43, 0.625, 24.85], [10.132, 9.383, 19.188], [4.895, 0.167, 19.491], [1.427, 3.067, 24.8], [4.926, 4.142, 21.281], [1.426, 6.889, 20.833], [4.927, 3.068, 24.804], [8.439, 5.344, 19.429], [3.179, 3.024, 22.843], [2.755, 6.14, 14.485], [6.675, 2.738, 20.767], [8.429, 5.879, 24.856], [7.047, 9.462, 15.535], [3.282, 6.583, 19.147], [8.424, 1.624, 20.901], [1.511, 4.162, 21.069], [10.18, 8.282, 22.843], [6.681, 8.28, 22.839], [6.692, 8.058, 20.716], [10.181, 7.029, 24.428], [4.931, 5.877, 24.845], [4.922, 6.953, 21.137], [10.182, 3.032, 22.842], [10.158, 6.501, 19.108], [3.182, 7.024, 24.418], [3.181, 8.276, 22.835], [10.182, 1.775, 24.423], [6.683, 0.307, 23.032], [6.682, 1.773, 24.427], [3.173, 2.737, 20.719], [8.442, 0.474, 17.324], [8.432, 0.625, 24.849], [1.431, 9.69, 23.321], [3.181, 1.773, 24.428], [10.169, 7.985, 20.656], [6.484, 4.122, 19.259], [8.43, 8.32, 24.795], [3.127, 8.05, 20.702], [4.93, 8.318, 24.793], [8.433, 3.067, 24.797], [4.93, 4.436, 23.325], [6.682, 5.555, 23.033], [8.431, 4.442, 23.327], [5.05, 0.294, 17.239], [1.452, 1.587, 20.835], [8.369, 9.411, 21.116], [1.433, 8.319, 24.794], [4.932, 9.69, 23.321], [4.918, 1.631, 20.96], [8.436, 0.188, 19.415], [1.433, 5.878, 24.851], [3.474, 4.059, 19.166], [6.676, 3.028, 22.846], [3.205, 9.37, 19.131], [10.398, 2.775, 17.052], [2.988, 2.572, 16.389], [1.126, 0.295, 17.15], [6.923, 7.254, 12.613], [7.676, 4.293, 14.902], [9.564, 10.051, 15.329], [5.649, 7.992, 16.908], [6.771, 0.46, 16.525], [6.634, 9.341, 19.081], [3.241, 8.346, 16.045], [7.133, 1.259, 10.754], [7.302, 2.524, 13.029], [3.244, 1.396, 19.056], [2.419, 4.268, 15.899], [5.078, 3.006, 17.438], [6.519, 6.629, 19.092], [1.055, 1.06, 14.193], [8.945, 7.976, 14.096], [1.434, 4.8, 17.325], [2.954, 0.358, 15.694]]}, "structure_after_r2SCAN": {"cell_angstrom": [10.5, 10.5, 30.0], "elements": "O O Si O Si Si Si O O O O Si O O O O O O O Si O Si O Si O Si Si O O Si O Si O O O O O Si O O Si O Si Si O O Si O O O O Si Si O O O Si O Si O O O O O O O O Si O Si Si O Hf O O Hf O Hf O O Hf O Hf O O O O O Hf Hf O O Hf O O O O Hf O O Hf O O O O O O O Hf Hf O O O O Hf O Hf O Hf Hf O O Hf Hf Hf O O Hf O O Hf O Hf O O O O Hf O Hf O O O O Ac O O Ac O Ac Ac Ga O O O O O Ga Ac O O O O Ac", "tags": "01110001101101101001010101101101101111000100010111111011000110001001110122111111122221211221121121211211112212212122222112221121222221112211212111111111111111111111", "positions_angstrom": [[1.367, 3.552, 9.175], [0.368, 5.162, 10.749], [6.781, 5.04, 9.743], [5.108, 2.777, 11.491], [2.68, 0.043, 7.38], [1.785, 3.06, 7.679], [7.221, 2.867, 6.064], [2.945, 8.714, 13.489], [9.11, 10.187, 11.091], [1.906, 1.447, 7.612], [7.428, 3.846, 10.669], [2.418, 8.524, 11.959], [5.672, 4.278, 8.767], [6.401, 2.211, 15.482], [6.718, 9.309, 11.682], [3.459, 10.0, 8.726], [5.24, 7.001, 14.348], [0.466, 3.497, 6.754], [2.461, 7.602, 8.706], [1.415, 2.554, 13.435], [6.526, 1.433, 5.662], [0.331, 6.443, 11.682], [8.234, 2.994, 7.416], [7.5, 10.236, 10.668], [9.153, 5.465, 6.686], [7.594, 2.83, 14.522], [8.178, 5.392, 16.001], [6.089, 9.77, 6.897], [3.078, 2.474, 13.189], [4.347, 5.702, 14.419], [8.081, 5.749, 9.004], [10.339, 9.197, 10.915], [0.824, 2.835, 11.907], [5.876, 3.805, 6.277], [10.134, 1.531, 19.039], [9.834, 7.639, 11.169], [6.175, 6.108, 10.754], [1.359, 3.875, 10.75], [10.291, 7.312, 7.999], [7.688, 7.738, 7.474], [4.943, 3.433, 7.587], [10.17, 4.142, 19.142], [8.811, 6.591, 7.807], [9.366, 3.856, 6.534], [3.839, 0.305, 6.232], [3.624, 8.623, 10.888], [5.399, 0.698, 6.629], [2.888, 4.212, 11.214], [8.357, 4.501, 17.331], [8.953, 2.106, 14.962], [1.828, 7.03, 11.796], [2.482, 7.768, 14.766], [10.062, 6.932, 14.436], [5.242, 8.067, 8.686], [10.311, 6.004, 13.136], [1.18, 3.79, 14.479], [3.756, 8.474, 9.258], [8.5, 3.417, 5.144], [6.584, 8.789, 8.064], [4.59, 4.673, 13.205], [0.851, 7.865, 14.897], [1.533, 9.385, 7.083], [3.312, 3.668, 7.377], [7.314, 9.8, 9.113], [7.242, 6.627, 16.201], [0.505, 9.265, 9.476], [5.182, 1.82, 7.819], [6.731, 2.633, 11.454], [9.687, 5.897, 15.602], [3.924, 3.526, 12.256], [1.046, 8.33, 8.262], [1.112, 9.512, 11.894], [8.371, 9.801, 23.222], [4.873, 0.736, 24.749], [6.546, 1.543, 19.046], [1.365, 0.238, 19.198], [4.281, 4.947, 15.856], [4.85, 5.625, 19.715], [1.379, 9.521, 20.997], [4.891, 9.556, 21.047], [10.17, 2.834, 20.659], [10.119, 5.669, 22.94], [1.367, 4.55, 23.226], [3.121, 0.413, 22.938], [3.12, 5.66, 22.931], [8.324, 6.989, 20.732], [10.121, 0.418, 22.93], [8.35, 4.289, 21.006], [1.382, 5.529, 19.224], [6.621, 7.136, 24.322], [1.369, 0.735, 24.75], [10.076, 9.493, 19.108], [4.841, 0.282, 19.407], [1.366, 3.177, 24.7], [4.862, 4.262, 21.191], [1.361, 7.012, 20.723], [4.866, 3.178, 24.704], [8.38, 5.456, 19.314], [3.119, 3.134, 22.744], [2.744, 6.192, 14.419], [6.62, 2.854, 20.667], [8.368, 5.988, 24.756], [7.029, 9.614, 15.431], [3.229, 6.715, 19.065], [8.377, 1.749, 20.812], [1.441, 4.281, 20.987], [10.12, 8.392, 22.743], [6.62, 8.39, 22.739], [6.639, 8.169, 20.611], [10.121, 7.139, 24.328], [4.87, 5.987, 24.745], [4.868, 7.067, 21.053], [10.121, 3.142, 22.742], [10.085, 6.63, 19.001], [3.121, 7.133, 24.319], [3.12, 8.386, 22.735], [10.122, 1.885, 24.324], [6.622, 0.417, 22.932], [6.621, 1.883, 24.328], [3.108, 2.852, 20.624], [8.392, 0.63, 17.257], [8.372, 0.735, 24.75], [1.37, 9.8, 23.221], [3.121, 1.883, 24.328], [10.104, 8.096, 20.551], [6.41, 4.234, 19.176], [8.37, 8.43, 24.696], [3.068, 8.165, 20.597], [4.87, 8.428, 24.693], [8.372, 3.177, 24.698], [4.87, 4.545, 23.225], [6.621, 5.665, 22.934], [8.371, 4.552, 23.228], [5.028, 0.415, 17.145], [1.401, 1.704, 20.75], [8.307, 9.524, 21.029], [1.372, 8.429, 24.694], [4.872, 9.799, 23.222], [4.857, 1.752, 20.874], [8.391, 0.318, 19.317], [1.372, 5.988, 24.752], [3.388, 4.19, 19.098], [6.615, 3.138, 22.747], [3.155, 9.49, 19.052], [10.397, 2.866, 16.934], [2.832, 2.68, 16.327], [1.068, 0.372, 17.078], [6.959, 7.262, 12.65], [7.628, 4.454, 14.757], [9.559, 10.162, 15.244], [5.634, 8.111, 16.816], [6.746, 0.599, 16.41], [6.58, 9.454, 18.996], [3.218, 8.408, 16.01], [7.087, 1.278, 10.708], [7.254, 2.574, 12.979], [3.197, 1.517, 18.967], [2.374, 4.404, 15.806], [4.971, 3.074, 17.388], [6.463, 6.741, 19.001], [1.003, 1.157, 14.134], [8.968, 8.034, 14.075], [1.411, 4.98, 17.231], [2.927, 0.44, 15.609]]}, "run_times": ["melt and quench of 2 cells with the learned potential PET-MAD, 64 runs (164 atoms): 3,773 to 7,438 s each on 4 vCPUs (AMD EPYC).", "r²SCAN relaxation, 128 runs (164 atoms): 340 to 8,489 s each on 16 vCPUs (AMD EPYC, Intel Xeon).", "HSE06 single point, 4 runs (164 atoms): 819 to 1,460 s each on 16 vCPUs (AMD EPYC)."]}